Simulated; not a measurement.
{"formula": "Rb3H3As2O8", "space_group": "P1", "property": "relaxed structure and formation energy", "method": {"name": "r²SCAN", "program": "dft", "known_error": "On oxides and halides in our tests, it missed measured formation enthalpies by 0.07 eV per atom and volumes by 1% on average. Its competing phases and elements may have used any of our builds. Put on one zero, their energies agreed within 0.13 meV per atom in nine of ten, but about one magnetic run in fifty ended in another state."}, "notes": ["A learned potential took the relaxation's first steps, and DFT finished it. No distortion of lower symmetry was looked for, except any that an order of spins or orbitals brings, so the crystal may be unstable against one.", "The hull is built from a list of measured and predicted phases of these elements, in the same method. Most of those were relaxed by a learned potential and then loosely by DFT, which in a few left the potential's cell as it was.", "A label such as Rb1 counts that element's sites, in the structure's order.", "The formation energy is relative to bcc Rb, H₂ molecules, black As (not its usual form) and O₂ molecules.", "Our list of phases has no other structure of this formula, so none was compared.", "The gap in r²SCAN is typically 20 to 30% too narrow, by our tests."], "structure": {"cell": {"a": 6.185, "b": 6.317, "c": 7.747, "alpha": 72.34, "beta": 90.75, "gamma": 60.29}, "sites": [["Rb", "1a", 0, 0, 0], ["Rb", "1a", 0.2175, 0.542, 0.6271], ["Rb", "1a", 0.4431, 0.0767, 0.2543], ["H", "1a", 0.4926, 0.5406, 0.0724], ["H", "1a", 0.7411, 0.5027, 0.6222], ["H", "1a", 0.9418, 0.5463, 0.1636], ["As", "1a", 0.6415, 0.7398, 0.8538], ["As", "1a", 0.7967, 0.3481, 0.3839], ["O", "1a", 0.4809, 0.0169, 0.8928], ["O", "1a", 0.4884, 0.5299, 0.2843], ["O", "1a", 0.5006, 0.5528, 0.9403], ["O", "1a", 0.6279, 0.7599, 0.6324], ["O", "1a", 0.8258, 0.3152, 0.6139], ["O", "1a", 0.9382, 0.5303, 0.301], ["O", "1a", 0.947, 0.5553, 0.9688], ["O", "1a", 0.9558, 0.064, 0.357]], "relaxed_in": "r²SCAN", "before_relaxation": {"source": "a guess, made by putting other elements into another crystal's structure, and relaxing or resizing it with learned potentials", "space_group": "P1", "cell": {"a": 6.209, "b": 6.294, "c": 7.715, "alpha": 72.46, "beta": 89.92, "gamma": 60.89}, "sites": [["Rb", "1a", 0, 0, 0], ["Rb", "1a", 0.2212, 0.5397, 0.629], ["Rb", "1a", 0.4484, 0.0674, 0.26], ["H", "1a", 0.5007, 0.5323, 0.0838], ["H", "1a", 0.7453, 0.5014, 0.6256], ["H", "1a", 0.9441, 0.5459, 0.1599], ["As", "1a", 0.6423, 0.7365, 0.8571], ["As", "1a", 0.805, 0.3426, 0.3876], ["O", "1a", 0.4827, 0.0123, 0.8982], ["O", "1a", 0.4995, 0.5158, 0.2957], ["O", "1a", 0.5062, 0.5447, 0.9505], ["O", "1a", 0.6256, 0.7549, 0.6351], ["O", "1a", 0.8367, 0.3123, 0.6173], ["O", "1a", 0.9414, 0.5307, 0.2981], ["O", "1a", 0.945, 0.5589, 0.9643], ["O", "1a", 0.965, 0.0605, 0.3574]]}}, "values": {"formation_energy_eV_per_atom": -1.584, "energy_above_hull_meV_per_atom": 0, "cohesive_energy_eV_per_atom": 3.94, "band_gap_eV": 4.62, "gap_is_direct": true, "least_direct_gap_eV": 4.62, "density_g_per_cm3": 3.63, "volume_Å3_per_atom": 15.35, "magnetic_order": "none", "dimensions_of_bonding": 3, "is_polar": true, "nearest_neighbours_Å": {"H–O": 1.01, "As–O": 1.65, "Rb–O": 2.82}, "neighbours": {"Rb1, Rb2 and Rb3": "10 O at 2.82 to 3.44 Å", "H1": "1 O at 1.01 Å, facing 1 O at 1.62 Å (O–H···O 177°)", "H2 and H3": "1 O at 1.04 to 1.06 Å, facing 1 O at 1.44 to 1.49 Å (O–H···O 177 to 179°)", "As1 and As2": "4 O at 1.65 to 1.78 Å [AsO₄ tetrahedron, angles 101 to 117°]", "O1 and O8": "1 As at 1.65 to 1.66 Å and 4 Rb at 2.88 to 3.25 Å", "O2 and O7": "1 H at 1.49 to 1.62 Å (bonded to another atom), 1 As at 1.67 to 1.69 Å and 4 Rb at 3.06 to 3.29 Å", "O3 and O6": "1 H at 1.01 to 1.04 Å, 1 As at 1.75 to 1.78 Å and 4 Rb at 3.01 to 3.43 Å", "O4": "1 H at 1.44 Å (bonded to another atom), 1 As at 1.68 Å and 3 Rb (1 at 2.82, 1 at 3.20 and 1 at 3.44 Å)", "O5": "1 H at 1.06 Å, 1 As at 1.73 Å and 3 Rb (1 at 2.87, 1 at 3.31 and 1 at 3.38 Å)"}, "shortest_distances_of_other_pairs_Å": {"Rb–Rb": 3.66, "Rb–As": 3.66}, "lowest_mixture_of_other_formulas": [{"formula": "Rb5As3O10", "space_group": "P2_12_12_1", "share_of_atoms": 0.375, "formation_energy_eV_per_atom": -1.782, "structure_is_by_analogy": true}, {"formula": "RbH2AsO4", "space_group": "Fdd2", "share_of_atoms": 0.333, "formation_energy_eV_per_atom": -1.468, "structure_is_from": "OQMD"}, {"formula": "Rb2HAsO4·2H2O", "space_group": "P2_1/c", "share_of_atoms": 0.292, "formation_energy_eV_per_atom": -1.43, "structure_is_from": "the Materials Project"}], "energy_above_that_mixture_meV_per_atom": -10}, "notes_on_the_results": {"notes": ["The relaxed crystal is itself among the listed phases, one built by analogy with a form of Rb₃H₃P₂O₈.", "No moments survive from a start with parallel spins.", "The band gap is direct, at Γ."]}, "run_times": {"relaxation_and_ground_state": ["The learned potential PET-MAD, first guess at the structure, which DFT may not use (16 atoms): 18 s on 4 vCPUs (Intel Xeon).", "r²SCAN single point, 2 runs (16 atoms): 12 s (48 k-points, spin-polarised) and 13 s (168 k-points) on 16 vCPUs (AMD EPYC).", "r²SCAN relaxation (16 atoms, 48 k-points, 6 steps): 13 s on 16 vCPUs (AMD EPYC).", "r²SCAN single point with band energies (16 atoms, 48 k-points, bands at 179 k-points): 22 s on 16 vCPUs (AMD EPYC).", "r²SCAN single point with band energies (16 atoms, 48 k-points, bands at 7 k-points): 20 s on 4 vCPUs (Intel Xeon).", "Together these used 19 vCPU-minutes."]}}